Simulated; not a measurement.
{"what": "The passage of one Hf atom through monolayer 1T-PtSe₂ with one Pt vacancy.", "series": ["Metals through monolayer 1T-PtSe₂ with one Pt vacancy (the metal changes)", "Hf through openings in monolayer 1T-PtSe₂ (the opening changes)", "Hf through sheets with one metal vacancy (the sheet changes)"], "method": "Plane-wave PAW DFT in our DFT code, with a smooth cutoff about 570 eV, Gaussian smearing of 0.01 eV, a dipole correction and a search for lower electronic states at each minimum and top. Structures, and every value that names no other method, are from r²SCAN+rVV10 on Γ alone, at its own lattice constant. The values of HSE06+rVV10, rev-vdW-DF2, RPBE are single points at those structures, and not their own minima or saddles. HSE06's rVV10 has our DFT code's own fitted damping. RPBE has no dispersion. Each value under energies includes the change that r²SCAN+rVV10 gave on a Γ-centred 3×3 k-mesh. The periodic cell is neutral, with one guest, and the sheet free-standing, with no substrate, metal film or field. Energies are static, with no zero-point or thermal terms, and with collinear spin and no spin–orbit coupling.", "search": "The learned potential PET-MAD-S 1.6 proposed the structures: it dropped the atom on up to ten spots of each face (or of one, where they're alike) and put it at 16 random places in the sheet, all within 2.7 Å of the defect's middle, and relaxed 6 ways through, of which 1 had its minima relaxed in DFT. The minima and tops given here were then relaxed in r²SCAN+rVV10, with every atom free and the cell fixed, the tops by a climbing elastic band. The atom was also dropped into the widest channel in r²SCAN+rVV10 itself. The path is the lowest over all those hops, which may be joined through copies by symmetry. Hops that looked far lower than the highest weren't climbed. No path was tried on which the atom stays behind in place of one of the sheet's, so a lower route may exist. In the empty opening one Se has moved into the Pt site. If no minimum had that Se back and the guest on that site, one was started so.", "lab_check": "The barriers are unchecked, as we found no measured one for a metal's passage through a known opening. Against related measurements, mostly on supported sheets or bulk crystals, r²SCAN+rVV10 missed two of our marks. Taking a top under the free atom's energy plus 0.3 eV as passable, it gave 4 of 5 reported outcomes (3 of them inferred with DFT's help), but not the only one that was blocked, Au at bilayer silica. For K on graphene it gave a binding 46% (0.46 eV) stronger, and a height just over 7% lower, than those on graphite, against marks of 25% and 7%. It met our marks on 6 bond lengths in graphene's holes (1.2% off on average; 4 are EXAFS fits of N-doped carbon powders) and on adatoms' sites and magnetism (5 of 6 right, but not Co's site).", "known_errors": "The search can miss a lower path or minimum. A second one, with other random starts and twice the effort, moved 5 of 58 random cases' barriers by over 0.1 eV: one down by 0.4 eV (53%), and four up by 8 to 14%. Another learned potential led DFT to a barrier over 0.1 eV lower in 2 of 27 (by 4 to 5%), and to such a deeper minimum in 1 of 28 (by 7% of its binding). Cells about twice as large moved 10 barriers by 0.05 eV on average (1.5% of their mean, but 45% of the smallest), and their binding energies by up to 7%, though the cases that depend most on the k-mesh weren't among them. In 4 cases VASP, on the same structures, differed by up to 0.02 eV in the barrier (at most 8%) and up to 0.13 eV in the binding energy (29% of that one).", "definitions": "A minimum counts if the guest has pulled none of the sheet's atoms from its place and lies within 3.5 Å of the defect's axis, or else only where no other was found. A landing is the lowest such one that an atom dropped from that side relaxed into, which can lie within the sheet, or at which the proposed paths stopped at over 1.8 Å from the middle on that side, if the way from there has the same top. A barrier is the path's top over that landing, so it leaves out the energy to get away again afterwards. The binding energy is the free atom's and the empty sheet's, less that of the deepest minimum that counts, which needn't lie on the path. A height is over the sheet's middle plane, as that lies about the atom. The solid metal is hcp Hf. Here the atoms also count as in their places if all are within 1 Å of their sites in the perfect lattice, though moves and changed bonds count from the rebuilt empty opening.", "doubts": ["Some of these results are doubtful; see the notes after them."], "empty_sheet": {"cell": "Se32Pt15", "unstrained_lattice_constant_A": 3.684, "faces_are_alike": false, "widest_straight_channel_radius_to_the_nuclei_A": 1.81, "cell_moment_muB": {"r²SCAN+rVV10": 0.0, "HSE06+rVV10": 0.0, "rev-vdW-DF2": 0.0, "RPBE": 0.0}, "highest_filled_and_lowest_empty_level_from_the_upper_vacuum_eV": {"r²SCAN+rVV10": [-5.44, -4.6], "HSE06+rVV10": [-5.63, -4.49]}, "about": "This is the lowest form that was found from starts near the plain cut. One whose atoms have hopped to other sites could be lower.", "largest_move_as_the_opening_relaxed_A": 2.25, "rebuilt": "Its lowest form that was found, which is used here, has moved one Se from a height of -1.3 to -0.2 Å."}, "free_atom_moment_muB": {"r²SCAN+rVV10": 2.0, "HSE06+rVV10": 2.0, "rev-vdW-DF2": 2.0, "RPBE": 2.0}, "outcome": "From above the atom relaxes as far as it does from below, so no barrier was found on the way in. What holds it back is the depth of its minimum.", "energies": {"barrier_from_above_eV": {"r²SCAN+rVV10": 0.0}, "barrier_from_below_eV": {"r²SCAN+rVV10": 0.0}, "binding_energy_eV": {"r²SCAN+rVV10": 13.0, "HSE06+rVV10": 13.26, "rev-vdW-DF2": 11.9, "RPBE": 11.21}, "deepest_minimum_over_the_solid_metal_eV": {"r²SCAN+rVV10": -6.32}}, "agreement": {"binding_energy": "The 4 functionals span 2.05 eV (16% of r²SCAN+rVV10's value), and agree on the sign."}, "landing_from_above": {"height_A": -0.0, "nearest_neighbours_A": {"Se": [2.6, 2.61, 2.67, 2.69, 2.76, 2.77]}, "guest_hirshfeld_moment_muB": 0.0, "guest_bader_charge_e": 2.1, "sheet_bonds_opened": ["Se–Se from 2.60 to 3.51 Å", "Se–Se from 2.61 to 5.36 Å", "Se–Se from 2.68 to 3.89 Å", "Se–Se from 2.68 to 3.81 Å", "Se–Se from 2.60 to 3.60 Å"], "sheet_bonds_made": ["Pt–Se from 3.55 to 2.51 Å", "Pt–Se from 3.55 to 2.52 Å"], "largest_move_of_a_sheet_atom_A": 2.32, "cell_moment_muB": {"r²SCAN+rVV10": 0.0, "HSE06+rVV10": 0.0, "rev-vdW-DF2": 0.0, "RPBE": 0.0}, "highest_filled_and_lowest_empty_level_from_the_upper_vacuum_eV": {"r²SCAN+rVV10": [-5.76, -4.44], "HSE06+rVV10": [-6.01, -4.28]}}, "structures": {"about": "Cartesian positions in Å, from r²SCAN+rVV10, of the guest and of 24 of the sheet's atoms about its way.", "cell": [[14.737, 0.0, 0.0], [-7.368, 12.763, 0.0], [0.0, 0.0, 17.0]], "empty": ["Se 1.89 -1.15 1.36", "Se 0.00 -0.21 -0.15", "Pt -1.84 3.14 -0.05", "Se 0.00 2.02 1.21", "Se -1.96 1.08 -1.46", "Se -1.82 5.26 1.28", "Se -3.68 4.21 -1.35", "Pt 1.82 -3.24 0.06", "Pt 3.67 -0.04 -0.03", "Se 3.62 -2.17 -1.35", "Pt 1.84 3.14 -0.05", "Se 3.67 2.09 1.30", "Se 1.96 1.08 -1.46", "Se 1.82 5.26 1.28", "Se 0.00 4.22 -1.39", "Se -5.50 -1.11 1.29", "Se 3.68 4.21 -1.35", "Pt -3.67 -0.04 -0.03", "Se -1.89 -1.15 1.36", "Se -3.62 -2.17 -1.35", "Se -3.67 2.09 1.30", "Se -5.51 1.01 -1.34", "Pt -1.82 -3.24 0.06", "Se 0.00 -4.28 1.34"], "landing_from_above": ["Hf -0.16 0.21 0.00", "Se 1.88 -1.07 1.37", "Se -0.01 -2.17 -1.38", "Pt -1.83 3.17 0.00", "Se -0.01 2.30 1.56", "Se -2.00 1.16 -1.58", "Se -1.84 5.29 1.32", "Se -3.66 4.24 -1.33", "Pt 1.83 -3.18 0.00", "Pt 3.68 0.00 -0.01", "Se 3.68 -2.13 -1.32", "Pt 1.83 3.18 0.02", "Se 3.69 2.12 1.32", "Se 1.93 1.11 -1.45", "Se 1.85 5.30 1.33", "Se 0.01 4.25 -1.32", "Se -5.49 -1.05 1.32", "Se 3.66 4.23 -1.31", "Pt -3.66 0.00 -0.02", "Se -1.94 -1.13 1.48", "Se -3.68 -2.14 -1.32", "Se -3.68 2.12 1.32", "Se -5.51 1.05 -1.33", "Pt -1.84 -3.19 0.02", "Se 0.00 -4.25 1.32"]}, "notes_on_the_results": {"doubts": ["The finer k-mesh moved r²SCAN+rVV10's binding energy from 12.61 to 13.00 eV, so it probably depends on the cell's size too."]}, "run_times": ["relaxation with r²SCAN+rVV10 in our DFT code (3 atoms): 9 s on 8 vCPUs (AMD EPYC).", "starting structures, relaxed by the learned potential PET-MAD-S 1.6 (47 atoms): 36 s on 4 vCPUs (AMD EPYC).", "r²SCAN+rVV10 relaxations in our DFT code, with searches for lower electronic states, 35 runs (47 to 48 atoms): 65 to 2,236 s each on 16 vCPUs (AMD EPYC, Intel Xeon).", "a search for resting places and paths, by the learned potential PET-MAD-S 1.6 (48 atoms): 533 s on 8 vCPUs (AMD EPYC).", "single points in our DFT code, with searches for lower electronic states, by r²SCAN+rVV10, rev-vdW-DF2, RPBE, 4 runs (1 to 48 atoms): 104 to 727 s each on 16 vCPUs (AMD EPYC, Intel Xeon).", "HSE06+rVV10 single point in our DFT code, started from r²SCAN+rVV10's, with searches for lower electronic states, 2 runs (48 atoms): 34 to 42 s each on one H100.", "HSE06+rVV10 single point in our DFT code, started from r²SCAN+rVV10's, with searches for lower electronic states, 2 runs (1 to 47 atoms): 15 to 75 s each on one H200.", "r²SCAN+rVV10 relaxation of the solid metal in our DFT code (2 atoms): 32 s on 8 vCPUs (AMD EPYC)."]}